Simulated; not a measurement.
{"formula": "La3SbSe2", "space_group": "Immm", "property": "orbital make-up of the electronic states", "method": {"name": "r²SCAN+rVV10, with Löwdin's projections of the states", "program": "our DFT code", "known_error": "In our tests on 61 crystals, our DFT code and VASP agreed within 0.05 eV on a centre and 1 point on a share nine times in ten, but another choice of orbitals often changes a share by 10 to 60% of itself, and typically moves a centre by 0.1 eV, or by 0.3 for an early metal's d and 0.7 for a metal's p."}, "notes": ["Our DFT code projects the states on free atoms' orbitals, made orthogonal by Löwdin's method, and our own script averages over energy, so counts and shares are approximate.", "A shell's centre is the mean energy of the middle 80% of its filled states, over all its element's atoms, and its marks are the means around their 10% and 90% points. Its count includes its share of the bonds, so a formally empty shell has one too.", "Energies are from the Fermi level, and states are counted down to −12 eV, or −17 for La 5d, Sb 5s, Sb 5p and Se 4p. A shell may have gaps between its marks, so its centre is a mean and needn't be a level. Weight in a distant band can pull a mark far out, and the centre too.", "Densities of states are of both spins, and are converged to about 5%, except beside narrow peaks and in dips. Those at the Fermi level are averaged over about 0.1 eV, so beside a steep edge they take in its tail.", "The rest of the states lies in shells that aren't named, such as most elements' outer s, or in no orbital, as between the atoms. Most metals' empty p shells aren't projected on, so their neighbours' counts and shares take in part of that weight.", "The d shell of La is wide enough to take in part of the neighbours' states, so its weight in the filled states and at the Fermi level can be too high.", "The f shell of La is empty in the free atom, so its count is mixed in from other states, and its weight in the filled states and at the Fermi level depends much on the projection.", "These states are calculated without spin–orbit coupling, which would split Sb 5p and Se 4p."], "structure": {"cell": {"a": 4.418, "b": 6.254, "c": 13.18}, "sites": [["La", "2a", 0, 0, 0], ["La", "4i", 0, 0, 0.3269], ["Sb", "2d", 0.5, 0, 0.5], ["Se", "4j", 0.5, 0, 0.1645]], "relaxed_in": "r²SCAN+rVV10", "starting_structure": "a calculated one from the Alexandria database"}, "values": {"filled_shells": {"La 5d": {"electrons_per_atom": 2.1, "centre_eV": null, "lower_mark_eV": null, "upper_mark_eV": -0.4}, "La 4f": {"electrons_per_atom": 0.2, "centre_eV": -2.18, "lower_mark_eV": -4.5, "upper_mark_eV": -0.1}, "Sb 5s": {"electrons_per_atom": 1.4, "centre_eV": -9.41, "lower_mark_eV": -9.6, "upper_mark_eV": -8.9}, "Sb 5p": {"electrons_per_atom": 3.6, "centre_eV": -2.57, "lower_mark_eV": -3.5, "upper_mark_eV": -1.9}, "Se 4p": {"electrons_per_atom": 4.5, "centre_eV": -4.33, "lower_mark_eV": -5.0, "upper_mark_eV": -3.6}}, "states_at_the_fermi_level_per_eV_per_atom": 0.49, "mean_states_per_eV_per_atom_in_ranges_from_the_fermi_level": {"−1.5 to 0 eV": 0.22, "−0.3 to 0 eV": 0.42, "0 to 0.3 eV": 0.62, "0 to 1.5 eV": 1.43}, "shares_at_the_fermi_level_percent": {"La 5d": 72, "La 4f": 16, "Se 4p": 4, "Sb 5p": 4, "the rest": 5}, "states_at_the_fermi_level_per_eV_per_atom_of_its_element": {"La 5d": 0.7, "La 4f": 0.16, "Sb 5s": 0.003, "Sb 5p": 0.1, "Se 4p": 0.054}}, "ground_state": {"method": "r²SCAN+rVV10", "program": "our DFT code", "energy_above_hull_meV_per_atom": 8, "magnetic_order": "none"}, "notes_on_the_results": {"notes": ["Part of La 5d lies far down, among the s bands, which pull its lower mark down to −8.4 eV, and can pull its centre too, which comes out at −3.11 eV, so neither is given as a value.", "Within 1.5 eV of the Fermi level the density of states, per eV and atom and averaged over about 0.1 eV, is highest (7.12) at the upper end of that range. Within 1.5 eV of the Fermi level it is lowest (0.008) at the lower end of that range."]}, "run_times": {"this_property": ["Our DFT code, r²SCAN+rVV10 single point with density of states (6 atoms, 9×9×9 k-mesh, 16×16×16 k-mesh for the density of states): 42 s on 16 vCPUs (AMD EPYC)."]}}